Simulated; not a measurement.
{"material": "amorphous SiO₂/largely crystalline HfO₂ with an oxide layer of 50% Ra and 50% Zr, at 10.9×10¹⁴ cations/cm²", "family": "thinner and thicker dipole layers between amorphous silica and largely crystalline hafnia", "design": {"dopant": "Ra", "codopant": "Zr", "share": 50, "cations": 12}, "added_cations_1e14_per_cm2": {"Ra": 5.44, "Zr": 5.44}, "method": "Learned potentials made this structure. NEP89 quenched the two films, and PET-MAD relaxed them, and then, with every mass set to 25 u, melted the middle of the stack at 5000 K, held it at 3200 K for 4.5 ps, cooled it to 1400 K in 9 ps and then to 100 K, and relaxed it. r²SCAN at 500 eV (PAW, Γ point, dipole correction) then relaxed it for up to 12 steps, towards 0.12 eV/Å. Atoms tagged 0 stayed where the potentials put them, and those tagged 2 moved as one body. The undoped stacks' and crystalline oxides' values were calculated beforehand in the DFT code, with the same PAW files. A threshold shift is the vacuum step of a blank, which is the same stack with a layer of HfO₂, less this stack's. The blank's layer has as many cations as this one. What HSE06 adds to the blank is taken from a blank with eight. No cell was tested for whether bonds still join the silica to the hafnia.", "check_against_measurements": "At this dose the method failed its check. With La, Al and Y, mean shifts from the blank were 0.37 V off, where predicting no shift gives 0.29, though the three came out in the measured order. From the stack with no layer, which wasn't the check's zero, they were 0.20 V off. The measured values were interpolated or scaled from other doses, and the other elements and quantities are unchecked at this one. No measured shift was compared for Ra. No measured shift was compared for Zr.", "limits": "There is no silicon channel, gate metal or fixed charge, and the layer was put at the interface by hand. The potentials have no explicit long-range electrostatics. PET-MAD's energies favour large dipoles more than r²SCAN's do, so it probably exaggerates differences between layers. The slab's free faces can set its gap. The melt's height is fixed by an assumed volume for each oxide, which the added thickness mostly repeats.", "note": "This is one small glass. Its step scatters from glass to glass by 0.6 to 1.2 V, depending on the layer, so only the mean of many is a prediction. A state's shares are as the DFT code divides it among the atoms, and another division would give other shares.", "zero_of_the_shifts": "The blank only adds HfO₂ to HfO₂, which should shift nothing, yet its vacuum step lies 0.41 ± 0.05 V from that of the stack with no layer, for an unknown cause. So the zero of these shifts is unsure by about that much, and those from the blank were mostly more negative than the measured ones.", "threshold_shift_of_all_cells_V": {"mean": -0.946, "standard_error": 0.072, "cells": 127, "mean_from_the_stack_with_no_layer": -0.534}, "r2SCAN": {"vacuum_step_hafnia_less_silica_eV": -1.089, "slab_gap_eV": 4.165, "highest_filled_state_shares": {"Si": 0.0, "O": 0.96, "Hf": 0.04, "Ra": 0.0, "Zr": 0.0}, "lowest_empty_state_shares": {"Si": 0.01, "O": 0.53, "Hf": 0.12, "Ra": 0.14, "Zr": 0.2}, "threshold_shift_V": -0.598, "largest_force_left_eV_per_angstrom": 0.284, "dopants": {"Ra": {"effective_coordination_number": 7.1, "oxygen_bond_angstrom": 2.885, "share_of_its_oxygens_on_Si": 0.13, "share_of_its_oxygens_on_Hf": 0.82}, "Zr": {"effective_coordination_number": 4.89, "oxygen_bond_angstrom": 2.052, "share_of_its_oxygens_on_Si": 0.25, "share_of_its_oxygens_on_Hf": 0.58}}, "Si_O_Si_bridges": 44, "oxygens_on_one_Si": 8, "O_O_bonds": 0}, "structure_from_the_learned_potentials": {"cell_angstrom": [10.5, 10.5, 31.0], "elements": "Si O Si O O O O O O Si O O O O Si Si O Si O Si O O O O Si O Si Si O O Si O O Si Si Si O O O Si O Si O O O Si Si Si Si O O O O O O O O O O O Si Si O O Si O O Si O O O O Hf O O O O O O O O O O O Hf Hf Hf O Hf O O O O O Hf Hf O O Hf O Hf O O O Hf O O O O Hf Hf O O Hf O O O O Hf Hf O O Hf Hf O O Hf O O Hf O O O Hf Hf O O O Hf O Hf O Hf O Ra O O O O Ra Zr O Ra Zr O O Zr O O O O Ra Zr O O O Zr O O Ra O Zr Ra O", "tags": "111010101100101011100001100001100000100110101101111001101110001000011100111121222112111212221112212122221211222122212111211211122111122112212222111111111111111111111111111111", "positions_angstrom": [[6.402, 9.855, 10.734], [0.099, 1.088, 10.502], [2.956, 9.338, 11.73], [9.895, 1.526, 6.178], [9.384, 2.772, 12.073], [2.95, 8.216, 5.456], [1.53, 9.296, 12.539], [3.954, 6.67, 8.881], [9.984, 0.436, 13.219], [10.362, 1.485, 12.083], [7.539, 0.433, 5.41], [5.524, 9.154, 5.381], [1.33, 6.741, 11.775], [8.316, 4.594, 7.822], [7.191, 8.298, 13.066], [4.426, 3.384, 8.704], [6.689, 2.626, 12.365], [7.219, 4.422, 8.975], [2.238, 2.443, 10.327], [0.412, 2.685, 6.721], [1.203, 8.597, 7.367], [1.874, 0.763, 8.346], [1.94, 2.366, 6.305], [7.216, 5.753, 9.91], [8.143, 6.016, 11.199], [10.326, 4.081, 6.156], [7.068, 9.426, 5.851], [8.041, 10.284, 8.451], [0.317, 2.795, 8.35], [5.509, 8.718, 10.001], [2.794, 1.957, 11.781], [9.375, 7.399, 7.402], [2.1, 6.208, 6.95], [9.219, 7.242, 5.784], [4.06, 9.236, 6.111], [2.875, 1.327, 7.156], [3.019, 5.437, 14.186], [3.12, 4.274, 8.376], [8.546, 5.795, 5.459], [8.085, 3.397, 12.784], [6.588, 9.597, 12.309], [1.636, 7.568, 6.178], [7.892, 7.444, 11.88], [5.764, 4.244, 8.351], [7.392, 3.117, 9.959], [6.184, 2.416, 10.815], [8.265, 1.59, 6.287], [4.18, 8.283, 9.158], [0.486, 6.651, 10.417], [4.772, 3.063, 10.294], [7.837, 9.925, 9.99], [0.289, 7.352, 5.251], [3.415, 0.221, 6.112], [9.666, 5.794, 10.763], [2.99, 8.833, 10.167], [9.588, 9.929, 8.115], [7.788, 4.942, 12.358], [5.872, 0.862, 10.545], [8.238, 8.67, 14.229], [7.849, 1.303, 7.865], [10.303, 8.498, 8.165], [2.657, 5.803, 8.425], [1.396, 5.825, 9.4], [7.112, 9.356, 7.483], [8.732, 4.411, 6.278], [4.313, 8.902, 7.662], [8.168, 8.371, 5.25], [1.077, 1.767, 9.372], [1.377, 1.901, 12.694], [0.03, 8.037, 9.707], [4.19, 2.051, 7.801], [7.878, 3.098, 5.785], [7.608, 2.923, 18.436], [7.57, 0.287, 22.064], [2.101, 6.457, 19.993], [5.77, 0.094, 19.854], [0.59, 4.157, 25.749], [6.975, 7.365, 18.72], [4.092, 4.157, 25.749], [0.591, 9.406, 25.75], [9.343, 1.748, 23.74], [3.712, 5.275, 17.695], [3.82, 9.965, 17.171], [7.592, 9.405, 25.749], [9.604, 4.296, 15.789], [4.754, 3.651, 18.192], [5.891, 1.415, 21.449], [4.093, 9.406, 25.749], [5.112, 6.731, 18.344], [5.842, 9.723, 23.93], [5.84, 1.75, 23.74], [9.343, 9.722, 23.929], [3.657, 1.889, 18.208], [4.117, 0.357, 22.046], [2.698, 3.431, 14.489], [2.341, 8.255, 25.32], [4.088, 6.966, 25.687], [4.426, 2.866, 21.821], [9.343, 3.006, 25.322], [5.939, 2.863, 19.794], [4.092, 5.591, 24.219], [7.594, 4.156, 25.75], [7.594, 6.964, 25.69], [4.093, 1.716, 25.696], [2.422, 5.13, 21.29], [2.342, 4.475, 23.931], [6.133, 1.93, 17.284], [5.104, 5.229, 19.787], [9.343, 4.47, 23.927], [5.842, 3.005, 25.323], [9.343, 8.255, 25.321], [6.48, 4.593, 17.568], [0.592, 6.964, 25.694], [4.093, 0.344, 24.224], [2.336, 7.001, 23.736], [4.196, 5.574, 22.14], [0.593, 1.715, 25.695], [4.127, 3.27, 15.893], [9.243, 5.085, 21.248], [4.364, 1.205, 16.274], [2.344, 1.753, 23.742], [8.357, 4.52, 19.469], [9.127, 1.716, 21.566], [2.342, 3.007, 25.324], [0.552, 0.769, 22.042], [2.264, 0.312, 20.06], [2.51, 1.611, 21.624], [5.843, 4.473, 23.932], [5.843, 6.999, 23.738], [5.781, 4.345, 21.451], [7.429, 5.599, 22.037], [9.493, 6.741, 20.104], [10.116, 3.305, 21.059], [7.593, 0.341, 24.222], [0.592, 5.592, 24.22], [5.428, 10.438, 15.127], [8.452, 6.052, 15.978], [7.592, 1.714, 25.692], [0.594, 0.343, 24.223], [9.011, 2.842, 16.996], [7.594, 5.59, 24.22], [9.345, 6.998, 23.738], [5.842, 8.256, 25.32], [2.343, 9.727, 23.932], [5.984, 5.089, 14.876], [0.897, 3.64, 15.298], [0.463, 6.736, 14.724], [3.814, 8.338, 12.706], [2.24, 3.292, 20.531], [0.889, 8.36, 21.314], [1.208, 10.398, 14.271], [2.582, 1.262, 15.119], [0.923, 2.558, 18.314], [2.099, 7.1, 13.517], [9.485, 7.995, 17.508], [3.617, 2.936, 12.751], [3.937, 10.246, 19.114], [3.378, 0.43, 11.759], [0.072, 9.616, 15.637], [8.607, 1.461, 19.528], [4.24, 8.226, 19.325], [7.635, 10.014, 17.749], [9.525, 7.856, 15.463], [6.002, 7.534, 13.852], [8.305, 3.545, 14.369], [10.348, 5.147, 17.538], [8.656, 6.235, 18.24], [2.559, 8.641, 14.934], [5.027, 7.447, 16.438], [1.797, 6.952, 17.389], [0.611, 5.587, 22.101], [4.611, 8.682, 14.898], [6.546, 8.203, 21.468], [7.401, 2.906, 21.816]]}, "structure_after_r2SCAN": {"cell_angstrom": [10.5, 10.5, 31.0], "elements": "Si O Si O O O O O O Si O O O O Si Si O Si O Si O O O O Si O Si Si O O Si O O Si Si Si O O O Si O Si O O O Si Si Si Si O O O O O O O O O O O Si Si O O Si O O Si O O O O Hf O O O O O O O O O O O Hf Hf Hf O Hf O O O O O Hf Hf O O Hf O Hf O O O Hf O O O O Hf Hf O O Hf O O O O Hf Hf O O Hf Hf O O Hf O O Hf O O O Hf Hf O O O Hf O Hf O Hf O Ra O O O O Ra Zr O Ra Zr O O Zr O O O O Ra Zr O O O Zr O O Ra O Zr Ra O", "tags": "111010101100101011100001100001100000100110101101111001101110001000011100111121222112111212221112212122221211222122212111211211122111122112212222111111111111111111111111111111", "positions_angstrom": [[6.351, 9.856, 10.706], [0.054, 1.102, 10.463], [2.786, 9.251, 11.714], [9.895, 1.526, 6.178], [9.287, 2.799, 12.018], [2.95, 8.216, 5.456], [1.316, 9.216, 12.424], [3.954, 6.67, 8.881], [9.856, 0.436, 13.111], [10.265, 1.52, 12.026], [7.539, 0.433, 5.41], [5.524, 9.154, 5.381], [1.277, 6.653, 11.7], [8.316, 4.594, 7.822], [7.006, 8.295, 13.085], [4.426, 3.384, 8.704], [6.604, 2.585, 12.329], [7.213, 4.427, 8.978], [2.234, 2.423, 10.308], [0.412, 2.685, 6.721], [1.203, 8.597, 7.367], [1.874, 0.763, 8.346], [1.94, 2.366, 6.305], [7.161, 5.767, 9.896], [8.061, 6.03, 11.21], [10.326, 4.081, 6.156], [7.068, 9.426, 5.851], [8.041, 10.284, 8.451], [0.317, 2.795, 8.35], [5.482, 8.704, 9.981], [2.72, 1.904, 11.777], [9.375, 7.399, 7.402], [2.1, 6.208, 6.95], [9.219, 7.242, 5.784], [4.06, 9.236, 6.111], [2.875, 1.327, 7.156], [2.696, 5.245, 14.117], [3.12, 4.274, 8.376], [8.546, 5.795, 5.459], [7.98, 3.378, 12.756], [6.479, 9.597, 12.276], [1.636, 7.568, 6.178], [7.79, 7.435, 11.931], [5.764, 4.244, 8.351], [7.365, 3.107, 9.944], [6.141, 2.399, 10.778], [8.265, 1.59, 6.287], [4.152, 8.28, 9.156], [0.421, 6.609, 10.363], [4.744, 3.088, 10.292], [7.804, 9.936, 9.988], [0.289, 7.352, 5.251], [3.415, 0.221, 6.112], [9.576, 5.805, 10.734], [2.934, 8.788, 10.139], [9.588, 9.929, 8.115], [7.695, 4.921, 12.327], [5.803, 0.855, 10.47], [8.005, 8.707, 14.282], [7.849, 1.303, 7.865], [10.303, 8.498, 8.165], [2.657, 5.803, 8.425], [1.339, 5.804, 9.332], [7.112, 9.356, 7.483], [8.732, 4.411, 6.278], [4.313, 8.902, 7.662], [8.168, 8.371, 5.25], [1.069, 1.764, 9.364], [1.255, 2.009, 12.629], [0.006, 8.03, 9.698], [4.19, 2.051, 7.801], [7.878, 3.098, 5.785], [7.142, 2.858, 18.359], [6.944, 0.085, 21.939], [1.52, 6.217, 19.953], [5.193, -0.064, 19.683], [-0.048, 3.921, 25.619], [6.618, 7.338, 18.297], [3.453, 3.921, 25.619], [-0.047, 9.17, 25.62], [8.705, 1.512, 23.61], [3.202, 4.955, 17.947], [3.792, 9.663, 16.849], [6.953, 9.169, 25.619], [9.336, 4.294, 15.8], [4.211, 3.313, 17.905], [5.265, 1.206, 21.313], [3.454, 9.17, 25.619], [4.857, 6.376, 18.125], [5.204, 9.487, 23.8], [5.202, 1.514, 23.61], [8.704, 9.486, 23.799], [3.193, 1.492, 17.876], [3.524, 0.105, 21.951], [2.342, 3.259, 14.406], [1.702, 8.019, 25.19], [3.45, 6.73, 25.557], [3.769, 2.606, 21.581], [8.704, 2.77, 25.192], [5.322, 2.814, 19.6], [3.454, 5.355, 24.089], [6.955, 3.92, 25.62], [6.956, 6.728, 25.56], [3.455, 1.48, 25.566], [1.744, 4.815, 21.165], [1.703, 4.239, 23.801], [5.766, 1.778, 17.104], [5.076, 5.515, 19.92], [8.704, 4.234, 23.797], [5.204, 2.769, 25.193], [8.704, 8.019, 25.191], [5.842, 4.483, 17.45], [-0.047, 6.728, 25.564], [3.455, 0.108, 24.094], [1.698, 6.765, 23.606], [3.512, 5.26, 22.004], [-0.046, 1.479, 25.565], [3.795, 3.107, 15.776], [8.631, 4.953, 21.179], [4.149, 0.993, 16.007], [1.705, 1.517, 23.611], [7.89, 4.473, 19.323], [8.518, 1.493, 21.428], [1.703, 2.771, 25.194], [-0.065, 0.511, 21.864], [1.796, 0.053, 19.821], [1.914, 1.325, 21.433], [5.205, 4.237, 23.801], [5.204, 6.763, 23.608], [5.195, 4.185, 21.332], [6.841, 5.359, 21.987], [8.854, 6.725, 20.179], [9.435, 3.141, 21.077], [6.955, 0.105, 24.092], [-0.047, 5.356, 24.09], [5.251, 10.262, 14.9], [8.137, 6.015, 15.92], [6.953, 1.478, 25.562], [-0.045, 0.107, 24.093], [8.565, 2.892, 16.967], [6.956, 5.354, 24.09], [8.707, 6.762, 23.608], [5.203, 8.02, 25.19], [1.704, 9.491, 23.802], [5.668, 4.937, 14.66], [0.598, 3.47, 15.331], [0.131, 6.572, 14.607], [3.607, 8.254, 12.713], [1.536, 2.983, 20.356], [0.353, 8.138, 21.336], [0.967, 10.23, 14.2], [2.334, 1.071, 14.951], [0.433, 2.121, 18.124], [1.828, 6.923, 13.525], [9.278, 7.956, 17.48], [3.556, 2.822, 12.777], [3.488, 9.969, 18.833], [3.206, 0.352, 11.756], [-0.165, 9.527, 15.588], [8.079, 1.324, 19.365], [3.784, 7.972, 18.993], [7.145, 9.884, 17.432], [9.265, 7.748, 15.446], [5.821, 7.485, 13.809], [8.118, 3.476, 14.337], [10.018, 5.138, 17.519], [8.4, 6.276, 18.238], [2.236, 8.479, 14.861], [4.469, 6.987, 16.182], [1.565, 6.898, 17.374], [-0.009, 5.391, 22.004], [4.313, 8.51, 14.858], [5.802, 7.932, 21.228], [6.737, 2.672, 21.652]]}, "run_times": ["melt and quench of 2 cells with the learned potential PET-MAD, 64 runs (174 atoms): 2,303 to 6,166 s each on 4 vCPUs (AMD EPYC, Intel Xeon).", "r²SCAN relaxation, 127 runs (174 atoms): 258 to 2,136 s each on 16 vCPUs (AMD EPYC, Intel Xeon).", "HSE06 single point, 4 runs (174 atoms): 678 to 1,135 s each on 16 vCPUs (AMD EPYC)."]}